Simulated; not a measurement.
{"formula": "La3Y", "space_group": "P-6m2", "property": "electric field gradients and quadrupole couplings", "method": {"name": "r²SCAN", "program": "dft", "known_error": "These runs use the DFT code's usual PAW data, as the ground state did."}, "notes": ["The gradients are for atoms at rest. Vzz is the tensor's principal value of largest size. A coupling is the size of eQVzz/h, for the isotope's tabulated quadrupole moment Q (Stone, IAEA, INDC(NDS)-0833, 2021). A site's number counts its element's sites in the structure's order.", "The gradients are those of the magnetic state, whose order, uneven filling of the orbitals or slight distortion can give a site a gradient or an asymmetry that the structure's symmetry forbids. Where it makes a site's atoms differ, the largest is given. An NQR line leaves out the hyperfine field of that order, which would split it.", "The remaining notes are on the crystal's structure and ground state.", "r²SCAN can give a metal moments that are too large, or that the real one lacks, and can choose the wrong order."], "caution": "Some of these results are doubtful; see the notes after them.", "values": {"sites": {"La1": {"Vzz_1e21_V_per_m2": 0.47, "asymmetry": 0.38, "Vzz_axis": "along c", "isotope": "139La", "quadrupole_coupling_size_MHz": 2.32, "highest_NQR_line_MHz": 0.491}, "La2": {"Vzz_1e21_V_per_m2": -2.04, "asymmetry": 0.95, "Vzz_axis": "at right angles to c (towards a neighbouring La)", "isotope": "139La", "quadrupole_coupling_size_MHz": 10.2, "highest_NQR_line_MHz": 1.97}, "Y": {"Vzz_1e21_V_per_m2": 2.53, "asymmetry": 0.12}}}, "structure": {"cell": {"a": 3.756, "c": 12.031}, "sites": [["La", "1a", 0, 0, 0], ["La", "2h", "1/3", "2/3", 0.2526], ["Y", "1f", "2/3", "1/3", 0.5]], "relaxed_in": "r²SCAN", "starting_structure": "a guess, made by putting other elements into another crystal's structure, and relaxing or resizing it with learned potentials"}, "ground_state": {"method": "r²SCAN", "program": "dft", "energy_above_hull_meV_per_atom": null, "magnetic_order": "antiferromagnetic"}, "notes_on_the_results": {"notes": ["At La1, a coarser mesh of k-points changes the gradient by 6%.", "At Y, a coarser mesh of k-points may change the gradient by up to a quarter, or by 0.04 × 10²¹ V/m² where it is small.", "Where the asymmetry is near 1, Vzz's sign and axis say little.", "The remaining notes are on the crystal's structure and ground state.", "We don't give the energy above the hull, which is in doubt."]}, "run_times": {"this_property": ["r²SCAN single point with electric field gradients (8 atoms, 1,620 k-points, spin-polarised): 10 min on 16 vCPUs (Intel Xeon).", "r²SCAN single point with electric field gradients on a coarser k-mesh as a check (8 atoms, 784 k-points, spin-polarised): 5.0 min on 16 vCPUs (Intel Xeon).", "Together these used 4.1 vCPU-hours."]}}